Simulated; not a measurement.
{"formula": "RbGaBiH", "space_group": "P3m1", "property": "band gap", "method": {"name": "HSE06, without phonons or spin–orbit coupling, but for the values that name the coupling", "program": "dft", "known_error": "In our tests on 27 semiconductors to which it gave under 1 eV, HSE06 missed the measured gap by 0.2 eV on average."}, "notes": ["The change that spin–orbit coupling makes to the gap is from HSE06 made self-consistent with it.", "In our tests on 16 gaps under 4 eV, HSE06 with the coupling was 0.2 eV narrower than measured on average, and it can be 1 eV narrower in an ionic crystal."], "caution": "Some of these results are doubtful; see the notes after them.", "values": {"band_gap_eV": 0.36, "gap_type": "direct", "valence_top_at": "A", "conduction_bottom_at": "A", "least_direct_gap_eV": 0.36, "band_gap_with_spin_orbit_eV": 0.0}, "structure": {"cell": {"a": 4.494, "c": 6.188}, "sites": [["Rb", "1a", 0, 0, 0], ["Ga", "1b", "1/3", "2/3", 0.3976], ["Bi", "1c", "2/3", "1/3", 0.5541], ["H", "1b", "1/3", "2/3", 0.1344]], "relaxed_in": "r²SCAN+rVV10", "starting_structure": "a calculated one from the Alexandria database"}, "ground_state": {"method": "r²SCAN+rVV10", "program": "dft", "energy_above_hull_meV_per_atom": 0, "band_gap_eV": 0.12, "band_gap_with_spin_orbit_eV": 0.0, "magnetic_order": "none"}, "notes_on_the_results": {"notes": ["With the coupling, any gap is under 0.05 eV."]}, "run_times": {"this_property": ["HSE06 single point (4 atoms, 144 k-points): 20 s on 16 vCPUs (Intel Xeon).", "HSE06 single point with band energies, 2 runs (4 atoms, 144 k-points, bands at 3 k-points): 8 to 13 s each on 16 vCPUs.", "HSE06+SOC single point with band energies (4 atoms, 144 k-points, bands at 1 k-point): 91 s on 16 vCPUs (Intel Xeon).", "Together these used 35 vCPU-minutes."]}}